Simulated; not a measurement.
{"material": "amorphous SiO₂/largely crystalline HfO₂ with an oxide layer of 50% Pa and 50% Ti, at 3.6×10¹⁴ cations/cm²", "family": "thinner and thicker dipole layers between amorphous silica and largely crystalline hafnia", "design": {"dopant": "Pa", "codopant": "Ti", "share": 50, "cations": 4}, "added_cations_1e14_per_cm2": {"Pa": 1.81, "Ti": 1.81}, "method": "Learned potentials made this structure. NEP89 quenched the two films, and PET-MAD relaxed them, and then, with every mass set to 25 u, melted the middle of the stack at 5000 K, held it at 3200 K for 4.5 ps, cooled it to 1400 K in 9 ps and then to 100 K, and relaxed it. r²SCAN at 500 eV (PAW, Γ point, dipole correction) then relaxed it for up to 12 steps, towards 0.12 eV/Å. Atoms tagged 0 stayed where the potentials put them, and those tagged 2 moved as one body. The undoped stacks' and crystalline oxides' values were calculated beforehand in the DFT code, with the same PAW files. A threshold shift is the vacuum step of a blank, which is the same stack with a layer of HfO₂, less this stack's. The blank's layer has as many cations as this one. What HSE06 adds to the blank is taken from a blank with eight. No cell was tested for whether bonds still join the silica to the hafnia.", "check_against_measurements": "At this dose the method failed its check. With La, Al and Y, mean shifts from the blank were 0.165 V off, where predicting no shift gives 0.166, though the three came out in the measured order. From the stack with no layer, which wasn't the check's zero, they were 0.05 V off. The measured values were interpolated or scaled from other doses, and the other elements and quantities are unchecked at this one. No measured shift was compared for Pa. Measured with Ti alone, in other stacks: about +0.25 V for 1 nm of its oxide (Maeng et al., Applied Physics Letters 96, 082905, 2010).", "limits": "There is no silicon channel, gate metal or fixed charge, and the layer was put at the interface by hand. The potentials have no explicit long-range electrostatics. PET-MAD's energies favour large dipoles more than r²SCAN's do, so it probably exaggerates differences between layers. The slab's free faces can set its gap. The melt's height is fixed by an assumed volume for each oxide, which the added thickness mostly repeats.", "note": "This is one small glass. Its step scatters from glass to glass by 0.6 to 1.2 V, depending on the layer, so only the mean of many is a prediction. A state's shares are as the DFT code divides it among the atoms, and another division would give other shares.", "zero_of_the_shifts": "The blank only adds HfO₂ to HfO₂, which should shift nothing, yet its vacuum step lies 0.21 ± 0.05 V from that of the stack with no layer, for an unknown cause. So the zero of these shifts is unsure by about that much, and those from the blank were mostly more negative than the measured ones. This layer's mean shift is negative from the blank and positive from the stack with no layer, so the calculation doesn't show which way it moves a threshold.", "threshold_shift_of_all_cells_V": {"mean": -0.113, "standard_error": 0.058, "cells": 128, "mean_from_the_stack_with_no_layer": 0.1}, "r2SCAN": {"vacuum_step_hafnia_less_silica_eV": -0.553, "slab_gap_eV": 2.5, "highest_filled_state_shares": {"O": 0.96, "Si": 0.0, "Hf": 0.04, "Ti": 0.0, "Pa": 0.0}, "lowest_empty_state_shares": {"O": 0.18, "Si": 0.01, "Hf": 0.01, "Ti": 0.41, "Pa": 0.39}, "threshold_shift_V": -1.438, "largest_force_left_eV_per_angstrom": 0.1, "dopants": {"Pa": {"effective_coordination_number": 6.01, "oxygen_bond_angstrom": 2.227, "share_of_its_oxygens_on_Si": 0.17, "share_of_its_oxygens_on_Hf": 0.83}, "Ti": {"effective_coordination_number": 4.05, "oxygen_bond_angstrom": 1.852, "share_of_its_oxygens_on_Si": 0.89, "share_of_its_oxygens_on_Hf": 0.11}}, "Si_O_Si_bridges": 40, "oxygens_on_one_Si": 16, "O_O_bonds": 0}, "structure_from_the_learned_potentials": {"cell_angstrom": [10.5, 10.5, 28.0], "elements": "O O O Si O Si O Si O O O Si Si O Si O Si O O Si O O O Si Si O O O Si Si O Si O Si O Si O Si O Si O O Si O Si O O O O Si O O O O O O O O O O Si O Si O Si O O O O O Si O Hf Hf O Hf O O O O O O Hf O Hf Hf O Hf O Hf O O O O O Hf Hf Hf O O Hf O Hf O O O O Hf Hf O O O Hf O O O Hf O O Hf O O O Hf O O O O O O Hf O Hf O O O Hf O O Hf O O Hf O O O O O O O Ti Ti O O O Pa Pa", "tags": "1110100110100011111010010000001110010101011001001011010100111100100011102221121221221211112211121112121211212121221211222122212121112122121212211111111111111", "positions_angstrom": [[2.586, 6.049, 10.066], [3.605, 1.609, 12.382], [4.605, 0.02, 9.807], [3.048, 6.274, 8.521], [5.681, 5.716, 9.935], [3.704, 4.766, 6.055], [3.866, 1.414, 7.566], [5.022, 9.268, 10.782], [0.197, 10.356, 12.269], [5.513, 8.206, 5.441], [8.848, 9.384, 14.395], [8.765, 9.824, 6.373], [5.03, 0.634, 8.383], [2.208, 0.648, 5.617], [1.537, 9.643, 11.6], [4.518, 0.146, 14.535], [5.632, 7.126, 9.086], [5.684, 10.003, 12.06], [8.237, 1.622, 10.011], [8.962, 6.721, 6.565], [2.365, 6.343, 12.668], [8.94, 5.704, 7.844], [10.147, 10.12, 5.529], [2.562, 7.122, 11.298], [7.987, 1.631, 8.36], [7.657, 6.452, 5.594], [0.04, 3.918, 9.002], [5.44, 9.821, 7.491], [5.764, 9.775, 5.884], [8.961, 4.293, 8.641], [2.532, 9.752, 12.878], [3.275, 0.545, 13.598], [0.91, 1.617, 8.609], [3.611, 1.467, 5.965], [2.461, 5.691, 5.452], [5.355, 7.081, 13.832], [8.666, 0.412, 7.563], [8.496, 2.148, 14.451], [1.766, 6.825, 7.699], [0.887, 0.062, 9.016], [6.324, 6.992, 7.638], [8.345, 4.431, 10.115], [2.991, 3.054, 11.869], [6.371, 1.542, 8.433], [6.106, 6.777, 6.033], [8.269, 0.019, 11.932], [8.414, 3.063, 7.711], [5.112, 5.533, 5.629], [1.975, 10.383, 10.226], [1.471, 6.856, 6.09], [6.149, 8.345, 10.017], [9.996, 10.175, 9.798], [4.819, 0.511, 5.289], [2.082, 3.517, 13.09], [8.879, 8.308, 6.97], [4.129, 4.126, 11.49], [3.632, 4.993, 7.676], [3.628, 3.132, 5.643], [1.253, 8.109, 11.21], [10.355, 2.056, 10.995], [9.576, 0.562, 11.108], [6.547, 2.555, 16.968], [1.202, 9.896, 6.035], [1.726, 8.403, 5.556], [5.44, 5.024, 11.406], [1.096, 9.805, 7.64], [4.09, 7.516, 8.719], [7.354, 10.024, 5.557], [8.738, 2.517, 12.864], [2.19, 2.995, 10.454], [0.771, 2.719, 9.786], [10.402, 6.494, 5.823], [4.091, 9.514, 22.277], [9.348, 9.509, 22.289], [5.238, 0.761, 22.711], [0.603, 7.878, 17.269], [9.481, 3.127, 17.518], [0.311, 2.509, 20.893], [6.664, 0.786, 19.092], [5.563, 6.013, 20.892], [5.234, 4.263, 22.706], [3.955, 7.572, 14.399], [4.087, 6.01, 22.277], [8.094, 2.509, 20.706], [5.319, 1.09, 16.177], [1.429, 0.761, 21.175], [7.195, 4.352, 19.06], [0.316, 10.042, 14.585], [1.561, 7.626, 18.99], [9.612, 4.767, 16.077], [0.314, 9.51, 20.894], [8.089, 6.012, 20.706], [4.104, 1.076, 17.681], [9.151, 6.522, 15.045], [4.381, 2.699, 15.433], [1.423, 7.759, 21.171], [2.407, 3.263, 15.03], [2.88, 2.394, 18.548], [7.029, 7.736, 19.074], [2.797, 0.765, 22.65], [0.161, 1.344, 17.363], [10.491, 7.755, 22.704], [2.845, 5.888, 18.529], [5.233, 7.761, 22.708], [3.515, 4.992, 15.251], [8.999, 0.652, 18.256], [8.052, 0.761, 22.668], [8.241, 6.158, 18.663], [4.088, 2.51, 22.279], [0.977, 8.151, 15.009], [2.836, 6.007, 20.688], [1.729, 2.567, 16.835], [1.425, 4.259, 21.172], [2.842, 9.522, 20.689], [1.772, 4.268, 19.062], [5.569, 9.514, 20.898], [7.812, 2.457, 18.514], [4.104, 3.994, 18.114], [2.794, 4.262, 22.645], [9.345, 2.506, 22.289], [0.308, 6.008, 20.889], [0.872, 4.714, 15.178], [8.048, 7.761, 22.662], [6.679, 4.261, 21.188], [10.49, 4.258, 22.707], [1.336, 1.074, 18.966], [2.841, 2.508, 20.688], [6.495, 8.31, 13.769], [2.794, 7.763, 22.64], [0.53, 9.968, 16.631], [7.662, 9.63, 18.519], [9.022, 8.269, 17.527], [9.343, 6.007, 22.288], [6.732, 9.551, 16.674], [8.047, 4.26, 22.662], [8.097, 9.518, 20.707], [2.264, 6.531, 14.65], [10.495, 0.758, 22.709], [4.638, 6.341, 17.619], [6.683, 0.762, 21.192], [3.825, 8.222, 11.21], [5.568, 2.511, 20.898], [6.678, 7.762, 21.189], [2.04, 6.569, 16.776], [7.522, 5.722, 16.89], [1.994, 1.067, 14.502], [10.045, 5.996, 17.729], [7.174, 1.113, 14.408], [5.402, 6.249, 12.446], [6.112, 6.18, 14.952], [8.047, 3.084, 11.302], [7.098, 10.099, 13.224], [6.556, 3.892, 11.803], [8.3, 3.593, 15.109], [9.787, 1.366, 15.147], [7.782, 7.848, 15.64], [5.364, 4.731, 16.559]]}, "structure_after_r2SCAN": {"cell_angstrom": [10.5, 10.5, 28.0], "elements": "O O O Si O Si O Si O O O Si Si O Si O Si O O Si O O O Si Si O O O Si Si O Si O Si O Si O Si O Si O O Si O Si O O O O Si O O O O O O O O O O Si O Si O Si O O O O O Si O Hf Hf O Hf O O O O O O Hf O Hf Hf O Hf O Hf O O O O O Hf Hf Hf O O Hf O Hf O O O O Hf Hf O O O Hf O O O Hf O O Hf O O O Hf O O O O O O Hf O Hf O O O Hf O O Hf O O Hf O O O O O O O Ti Ti O O O Pa Pa", "tags": "1110100110100011111010010000001110010101011001001011010100111100100011102221121221221211112211121112121211212121221211222122212121112122121212211111111111111", "positions_angstrom": [[2.568, 6.1, 10.067], [3.644, 1.804, 12.384], [4.582, 0.041, 9.798], [3.048, 6.274, 8.521], [5.71, 5.771, 9.946], [3.704, 4.766, 6.055], [3.866, 1.414, 7.566], [5.043, 9.321, 10.783], [0.205, 10.388, 12.269], [5.513, 8.206, 5.441], [8.738, 9.65, 14.419], [8.765, 9.824, 6.373], [5.03, 0.634, 8.383], [2.208, 0.648, 5.617], [1.578, 9.725, 11.601], [4.548, 0.394, 14.527], [5.638, 7.166, 9.085], [5.718, 10.126, 12.016], [8.303, 1.676, 9.98], [8.962, 6.721, 6.565], [2.368, 6.43, 12.677], [8.94, 5.704, 7.844], [10.147, 10.12, 5.529], [2.575, 7.182, 11.295], [7.987, 1.631, 8.36], [7.657, 6.452, 5.594], [0.04, 3.918, 9.002], [5.44, 9.821, 7.491], [5.764, 9.775, 5.884], [8.961, 4.293, 8.641], [2.638, 9.93, 12.798], [3.289, 0.728, 13.575], [0.923, 1.638, 8.588], [3.611, 1.467, 5.965], [2.461, 5.691, 5.452], [5.357, 7.292, 13.777], [8.666, 0.412, 7.563], [8.512, 2.48, 14.391], [1.766, 6.825, 7.699], [0.883, 0.087, 9.007], [6.324, 6.992, 7.638], [8.311, 4.449, 10.099], [2.974, 3.208, 11.853], [6.371, 1.542, 8.433], [6.106, 6.777, 6.033], [8.291, 0.313, 11.995], [8.414, 3.063, 7.711], [5.112, 5.533, 5.629], [1.977, 10.435, 10.203], [1.471, 6.856, 6.09], [6.16, 8.403, 9.994], [9.994, 10.203, 9.798], [4.819, 0.511, 5.289], [2.023, 3.647, 13.054], [8.879, 8.308, 6.97], [4.093, 4.319, 11.53], [3.632, 4.993, 7.676], [3.628, 3.132, 5.643], [1.289, 8.191, 11.222], [10.451, 2.06, 10.998], [9.614, 0.631, 11.092], [6.498, 2.887, 16.923], [1.202, 9.896, 6.035], [1.726, 8.403, 5.556], [5.453, 5.132, 11.43], [1.096, 9.805, 7.64], [4.09, 7.516, 8.719], [7.354, 10.024, 5.557], [8.866, 2.859, 12.828], [2.229, 3.085, 10.411], [0.809, 2.742, 9.772], [10.402, 6.494, 5.823], [4.006, 9.906, 22.22], [9.263, 9.902, 22.232], [5.152, 1.153, 22.654], [0.537, 8.168, 17.216], [9.439, 3.456, 17.476], [0.226, 2.901, 20.835], [6.588, 1.173, 19.032], [5.478, 6.405, 20.835], [5.149, 4.656, 22.649], [3.95, 7.815, 14.291], [4.002, 6.403, 22.219], [8.008, 2.902, 20.649], [5.284, 1.349, 16.212], [1.344, 1.153, 21.117], [7.103, 4.727, 18.976], [0.274, 10.314, 14.565], [1.486, 7.985, 18.924], [9.606, 5.093, 16.059], [0.229, 9.903, 20.836], [8.004, 6.405, 20.648], [4.028, 1.394, 17.667], [9.218, 6.903, 15.108], [4.348, 2.981, 15.432], [1.338, 8.152, 21.113], [2.398, 3.538, 14.991], [2.802, 2.744, 18.501], [6.93, 8.115, 19.018], [2.712, 1.158, 22.592], [0.087, 1.647, 17.319], [10.406, 8.148, 22.647], [2.821, 6.23, 18.493], [5.148, 8.154, 22.65], [3.494, 5.265, 15.235], [8.935, 1.008, 18.237], [7.967, 1.154, 22.61], [8.177, 6.551, 18.623], [4.003, 2.903, 22.222], [0.992, 8.468, 14.937], [2.751, 6.4, 20.63], [1.676, 2.853, 16.769], [1.34, 4.651, 21.114], [2.757, 9.914, 20.632], [1.705, 4.644, 18.991], [5.484, 9.906, 20.84], [7.765, 2.828, 18.481], [4.038, 4.331, 18.097], [2.709, 4.655, 22.588], [9.26, 2.899, 22.231], [0.224, 6.4, 20.831], [0.86, 5.015, 15.139], [7.963, 8.154, 22.605], [6.594, 4.654, 21.131], [10.405, 4.65, 22.649], [1.253, 1.442, 18.925], [2.756, 2.901, 20.631], [6.488, 8.532, 13.751], [2.709, 8.155, 22.582], [0.422, 10.251, 16.61], [7.572, 10.009, 18.475], [8.912, 8.562, 17.5], [9.258, 6.4, 22.23], [6.659, 9.981, 16.634], [7.962, 4.653, 22.605], [8.012, 9.911, 20.649], [2.253, 6.807, 14.632], [10.41, 1.15, 22.652], [4.637, 6.616, 17.535], [6.598, 1.155, 21.134], [3.863, 8.256, 11.21], [5.483, 2.904, 20.841], [6.593, 8.155, 21.132], [2.005, 6.883, 16.743], [7.488, 6.069, 16.846], [1.979, 1.216, 14.461], [9.996, 6.313, 17.724], [7.184, 1.464, 14.288], [5.476, 6.386, 12.445], [6.094, 6.448, 14.947], [7.994, 3.137, 11.297], [7.078, 10.36, 13.244], [6.512, 3.949, 11.83], [8.305, 3.92, 15.061], [9.761, 1.664, 15.112], [7.703, 8.114, 15.622], [5.346, 4.979, 16.552]]}, "run_times": ["melt and quench of 2 cells with the learned potential PET-MAD, 64 runs (157 atoms): 2,881 to 5,072 s each on 4 vCPUs (AMD EPYC, Intel Xeon).", "r²SCAN relaxation, 128 runs (157 atoms): 194 to 1,286 s each on 16 vCPUs (AMD EPYC, Intel Xeon).", "HSE06 single point, 4 runs (157 atoms): 409 to 692 s each on 16 vCPUs (AMD EPYC)."]}